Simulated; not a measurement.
{"material": "amorphous SiO₂/largely crystalline HfO₂ with an oxide layer of 50% Bi and 50% Sn, at 3.6×10¹⁴ cations/cm²", "family": "thinner and thicker dipole layers between amorphous silica and largely crystalline hafnia", "design": {"dopant": "Bi", "codopant": "Sn", "share": 50, "cations": 4}, "added_cations_1e14_per_cm2": {"Bi": 1.81, "Sn": 1.81}, "method": "Learned potentials made this structure. NEP89 quenched the two films, and PET-MAD relaxed them, and then, with every mass set to 25 u, melted the middle of the stack at 5000 K, held it at 3200 K for 4.5 ps, cooled it to 1400 K in 9 ps and then to 100 K, and relaxed it. r²SCAN at 500 eV (PAW, Γ point, dipole correction) then relaxed it for up to 12 steps, towards 0.12 eV/Å. Atoms tagged 0 stayed where the potentials put them, and those tagged 2 moved as one body. The undoped stacks' and crystalline oxides' values were calculated beforehand in the DFT code, with the same PAW files. A threshold shift is the vacuum step of a blank, which is the same stack with a layer of HfO₂, less this stack's. The blank's layer has as many cations as this one. What HSE06 adds to the blank is taken from a blank with eight. No cell was tested for whether bonds still join the silica to the hafnia.", "check_against_measurements": "At this dose the method failed its check. With La, Al and Y, mean shifts from the blank were 0.165 V off, where predicting no shift gives 0.166, though the three came out in the measured order. From the stack with no layer, which wasn't the check's zero, they were 0.05 V off. The measured values were interpolated or scaled from other doses, and the other elements and quantities are unchecked at this one. No measured shift was compared for Bi. No measured shift was compared for Sn.", "limits": "There is no silicon channel, gate metal or fixed charge, and the layer was put at the interface by hand. The potentials have no explicit long-range electrostatics. PET-MAD's energies favour large dipoles more than r²SCAN's do, so it probably exaggerates differences between layers. The slab's free faces can set its gap. The melt's height is fixed by an assumed volume for each oxide, which the added thickness mostly repeats.", "note": "This is one small glass. Its step scatters from glass to glass by 0.6 to 1.2 V, depending on the layer, so only the mean of many is a prediction. A state's shares are as the DFT code divides it among the atoms, and another division would give other shares.", "zero_of_the_shifts": "The blank only adds HfO₂ to HfO₂, which should shift nothing, yet its vacuum step lies 0.21 ± 0.05 V from that of the stack with no layer, for an unknown cause. So the zero of these shifts is unsure by about that much, and those from the blank were mostly more negative than the measured ones. This layer's mean shift is negative from the blank and positive from the stack with no layer, so the calculation doesn't show which way it moves a threshold.", "threshold_shift_of_all_cells_V": {"mean": -0.192, "standard_error": 0.061, "cells": 123, "mean_from_the_stack_with_no_layer": 0.01}, "r2SCAN": {"vacuum_step_hafnia_less_silica_eV": -1.052, "slab_gap_eV": 4.022, "highest_filled_state_shares": {"O": 0.96, "Si": 0.0, "Hf": 0.04, "Sn": 0.0, "Bi": 0.0}, "lowest_empty_state_shares": {"O": 0.52, "Si": 0.01, "Hf": 0.14, "Sn": 0.21, "Bi": 0.13}, "threshold_shift_V": -0.74, "largest_force_left_eV_per_angstrom": 0.113, "dopants": {"Bi": {"effective_coordination_number": 3.57, "oxygen_bond_angstrom": 2.171, "share_of_its_oxygens_on_Si": 0.29, "share_of_its_oxygens_on_Hf": 0.57}, "Sn": {"effective_coordination_number": 4.96, "oxygen_bond_angstrom": 2.012, "share_of_its_oxygens_on_Si": 0.1, "share_of_its_oxygens_on_Hf": 0.8}}, "Si_O_Si_bridges": 46, "oxygens_on_one_Si": 4, "O_O_bonds": 0}, "structure_from_the_learned_potentials": {"cell_angstrom": [10.5, 10.5, 28.0], "elements": "O Si O O O O O O O O O O O Si Si Si O O Si Si O O O O Si Si O Si Si O Si O Si O O O O Si O Si Si O O O Si O O O O O Si O O O O O O O Si O Si O Si O O Si Si Si Si O O O O Hf O O O Hf O O O Hf O O Hf O O Hf Hf O O Hf O O O O Hf O O O O Hf Hf O Hf O Hf Hf O Hf O O O Hf O O Hf O O Hf O O O Hf Hf O Hf O O O O Hf Hf O O Hf O O O O O Hf O O O Sn Bi O Bi O O O O Sn O", "tags": "10011000111011110011001000001110011011000111110101101001111000011100110012112122211122112221111112212122222121121222112122112111221221122111222111111111111", "positions_angstrom": [[7.795, 8.962, 12.188], [8.002, 7.991, 6.13], [7.133, 3.147, 7.501], [7.896, 6.571, 9.578], [0.955, 5.927, 10.529], [8.863, 3.274, 5.593], [6.727, 7.056, 5.744], [1.797, 2.548, 8.58], [10.182, 7.656, 12.33], [4.279, 5.425, 12.82], [3.17, 7.091, 10.68], [3.029, 1.208, 6.666], [9.955, 10.291, 12.134], [6.566, 9.998, 11.925], [9.558, 3.631, 11.933], [3.155, 6.349, 13.572], [7.755, 9.486, 5.468], [6.931, 1.698, 5.244], [4.676, 4.647, 11.448], [2.996, 8.439, 11.528], [6.109, 5.636, 7.876], [7.339, 0.576, 7.605], [10.32, 3.151, 10.56], [2.779, 5.827, 8.482], [5.842, 5.8, 6.289], [6.678, 1.872, 8.372], [9.803, 2.257, 8.049], [6.895, 0.259, 6.046], [4.995, 9.227, 9.562], [1.63, 5.943, 13.069], [0.387, 6.23, 12.038], [10.271, 7.116, 8.261], [10.006, 3.238, 6.731], [6.982, 7.464, 14.916], [5.35, 3.198, 11.747], [5.298, 10.439, 6.048], [5.738, 5.448, 10.526], [6.768, 2.447, 11.45], [10.113, 4.796, 7.176], [2.876, 5.554, 6.882], [8.895, 7.682, 8.92], [7.02, 2.156, 9.886], [7.972, 3.388, 11.904], [6.272, 9.961, 10.288], [9.317, 8.866, 11.683], [1.784, 0.994, 12.664], [8.03, 8.326, 7.715], [3.258, 4.48, 10.655], [1.516, 6.285, 6.297], [5.494, 9.559, 13.051], [0.93, 0.18, 11.575], [4.183, 9.732, 8.214], [6.892, 1.056, 12.239], [0.881, 2.665, 6.081], [4.234, 6.1, 6.158], [9.325, 8.724, 10.064], [3.24, 7.948, 13.075], [4.0, 9.44, 10.814], [2.489, 5.782, 10.044], [3.01, 3.944, 6.689], [10.464, 6.344, 6.838], [6.355, 4.455, 5.474], [4.367, 0.51, 7.252], [10.137, 3.072, 13.338], [0.704, 0.812, 10.09], [6.305, 6.345, 9.313], [2.219, 2.569, 7.0], [7.271, 3.165, 5.888], [0.372, 2.206, 9.332], [5.473, 7.727, 9.251], [9.401, 7.14, 5.831], [5.075, 1.674, 8.154], [4.1, 5.015, 18.754], [9.144, 9.976, 22.328], [3.796, 7.775, 19.018], [7.989, 4.759, 15.387], [5.643, 8.513, 20.934], [7.451, 1.185, 17.283], [2.143, 0.736, 20.748], [2.144, 3.261, 20.936], [7.394, 0.77, 22.703], [9.075, 3.852, 18.885], [7.452, 7.858, 19.231], [9.078, 2.742, 17.076], [7.392, 7.394, 21.224], [3.892, 6.02, 22.695], [0.287, 2.451, 19.143], [7.328, 6.278, 16.47], [2.144, 9.978, 22.329], [3.895, 8.828, 22.755], [9.142, 0.73, 20.745], [5.662, 8.906, 18.806], [3.905, 2.549, 19.114], [2.028, 0.137, 17.136], [0.35, 10.146, 18.909], [7.401, 2.493, 19.097], [3.779, 1.452, 17.336], [3.894, 0.77, 22.699], [2.144, 8.511, 20.937], [2.244, 5.678, 17.51], [5.644, 5.987, 20.742], [2.259, 4.103, 18.788], [3.893, 2.145, 21.228], [9.143, 3.256, 20.939], [5.644, 4.73, 22.324], [7.39, 3.58, 22.754], [3.892, 7.396, 21.226], [0.348, 1.292, 17.488], [7.392, 8.828, 22.751], [4.036, 6.501, 17.084], [1.746, 8.136, 16.89], [0.395, 3.577, 22.754], [7.22, 10.216, 18.574], [5.644, 9.979, 22.328], [9.145, 8.507, 20.936], [0.391, 6.018, 22.704], [9.095, 8.996, 18.587], [5.641, 2.366, 17.146], [9.147, 5.98, 20.743], [2.098, 9.15, 18.654], [2.138, 5.984, 20.745], [3.894, 3.58, 22.754], [9.106, 7.435, 17.146], [9.638, 3.735, 15.254], [0.393, 7.391, 21.229], [3.395, 6.27, 15.135], [5.749, 3.926, 18.472], [0.208, 4.914, 18.595], [0.394, 8.827, 22.756], [7.393, 6.021, 22.695], [3.374, 1.118, 15.22], [2.143, 4.728, 22.327], [7.392, 2.143, 21.229], [4.133, 10.261, 18.399], [5.547, 5.197, 16.763], [0.394, 2.142, 21.228], [5.643, 3.262, 20.934], [9.222, 0.087, 17.117], [5.799, 7.717, 17.242], [0.437, 7.692, 19.074], [5.646, 0.736, 20.747], [9.144, 4.728, 22.328], [0.391, 0.768, 22.7], [7.558, 5.004, 18.31], [0.202, 5.224, 15.754], [5.918, 9.078, 14.927], [2.061, 2.451, 14.175], [6.603, 0.166, 15.832], [2.308, 9.581, 15.169], [9.662, 5.221, 12.153], [2.183, 2.763, 17.299], [1.6, 9.204, 11.397], [4.12, 8.844, 15.744], [0.447, 6.517, 17.305], [0.46, 1.931, 15.474]]}, "structure_after_r2SCAN": {"cell_angstrom": [10.5, 10.5, 28.0], "elements": "O Si O O O O O O O O O O O Si Si Si O O Si Si O O O O Si Si O Si Si O Si O Si O O O O Si O Si Si O O O Si O O O O O Si O O O O O O O Si O Si O Si O O Si Si Si Si O O O O Hf O O O Hf O O O Hf O O Hf O O Hf Hf O O Hf O O O O Hf O O O O Hf Hf O Hf O Hf Hf O Hf O O O Hf O O Hf O O Hf O O O Hf Hf O Hf O O O O Hf Hf O O Hf O O O O O Hf O O O Sn Bi O Bi O O O O Sn O", "tags": "10011000111011110011001000001110011011000111110101101001111000011100110012112122211122112221111112212122222121121222112122112111221221122111222111111111111", "positions_angstrom": [[7.802, 8.934, 12.184], [8.002, 7.991, 6.13], [7.133, 3.147, 7.501], [7.895, 6.573, 9.586], [0.931, 5.877, 10.51], [8.863, 3.274, 5.593], [6.727, 7.056, 5.744], [1.797, 2.548, 8.58], [10.136, 7.569, 12.297], [4.289, 5.335, 12.792], [3.159, 7.046, 10.678], [3.029, 1.208, 6.666], [9.976, 10.237, 12.116], [6.574, 9.96, 11.877], [9.512, 3.536, 11.879], [3.175, 6.266, 13.518], [7.755, 9.486, 5.468], [6.931, 1.698, 5.244], [4.662, 4.58, 11.402], [3.018, 8.407, 11.501], [6.109, 5.636, 7.876], [7.339, 0.576, 7.605], [10.303, 3.1, 10.521], [2.779, 5.827, 8.482], [5.842, 5.8, 6.289], [6.678, 1.872, 8.372], [9.803, 2.257, 8.049], [6.895, 0.259, 6.046], [5.0, 9.211, 9.539], [1.642, 5.924, 13.036], [0.377, 6.157, 12.025], [10.271, 7.116, 8.261], [10.006, 3.238, 6.731], [6.727, 7.079, 14.804], [5.304, 3.119, 11.681], [5.298, 10.439, 6.048], [5.724, 5.405, 10.502], [6.741, 2.406, 11.428], [10.113, 4.796, 7.176], [2.876, 5.554, 6.882], [8.895, 7.682, 8.92], [7.043, 2.101, 9.879], [7.907, 3.416, 11.833], [6.282, 9.94, 10.247], [9.32, 8.826, 11.674], [1.783, 1.06, 12.484], [8.03, 8.326, 7.715], [3.236, 4.439, 10.624], [1.516, 6.285, 6.297], [5.441, 9.413, 12.877], [0.927, 0.141, 11.509], [4.183, 9.732, 8.214], [6.873, 1.018, 12.229], [0.881, 2.665, 6.081], [4.234, 6.1, 6.158], [9.33, 8.724, 10.055], [3.326, 7.873, 13.036], [3.961, 9.428, 10.745], [2.469, 5.747, 10.035], [3.01, 3.944, 6.689], [10.464, 6.344, 6.838], [6.355, 4.455, 5.474], [4.367, 0.51, 7.252], [9.977, 2.773, 13.218], [0.666, 0.727, 10.005], [6.305, 6.331, 9.317], [2.219, 2.569, 7.0], [7.271, 3.165, 5.888], [0.373, 2.162, 9.309], [5.464, 7.706, 9.249], [9.401, 7.14, 5.831], [5.075, 1.674, 8.154], [3.791, 4.35, 18.647], [8.873, 9.318, 22.124], [3.531, 7.104, 18.87], [7.671, 4.301, 15.232], [5.372, 7.855, 20.731], [7.261, 0.679, 17.027], [1.873, 0.078, 20.544], [1.873, 2.603, 20.732], [7.123, 0.112, 22.5], [8.787, 3.33, 18.736], [7.183, 7.301, 19.027], [8.809, 2.229, 16.914], [7.122, 6.736, 21.021], [3.621, 5.362, 22.492], [0.06, 1.895, 18.948], [7.014, 5.799, 16.336], [1.873, 9.32, 22.126], [3.624, 8.17, 22.552], [8.871, 0.072, 20.541], [5.378, 8.338, 18.638], [3.645, 1.885, 18.915], [1.762, -0.432, 16.966], [0.101, 9.553, 18.741], [7.14, 1.929, 18.916], [3.552, 0.778, 17.169], [3.623, 0.112, 22.496], [1.873, 7.853, 20.733], [1.976, 4.948, 17.189], [5.373, 5.329, 20.539], [1.944, 3.45, 18.586], [3.622, 1.487, 21.025], [8.872, 2.598, 20.736], [5.373, 4.072, 22.121], [7.12, 2.922, 22.551], [3.621, 6.738, 21.022], [0.106, 0.753, 17.284], [7.122, 8.17, 22.547], [3.763, 5.867, 17.103], [1.612, 7.543, 16.78], [0.124, 2.919, 22.551], [6.859, 9.624, 18.181], [5.374, 9.321, 22.124], [8.874, 7.849, 20.733], [0.12, 5.36, 22.501], [8.839, 8.432, 18.392], [5.386, 1.721, 16.963], [8.876, 5.322, 20.54], [1.838, 8.582, 18.535], [1.867, 5.326, 20.542], [3.623, 2.922, 22.55], [8.86, 6.884, 16.96], [9.303, 3.258, 15.102], [0.122, 6.733, 21.026], [3.377, 6.254, 15.084], [5.469, 3.292, 18.294], [-0.065, 4.349, 18.371], [0.123, 8.169, 22.552], [7.122, 5.363, 22.492], [3.05, 0.761, 15.051], [1.872, 4.07, 22.124], [7.122, 1.485, 21.026], [3.751, 9.627, 18.397], [5.265, 4.591, 16.646], [0.123, 1.484, 21.025], [5.372, 2.604, 20.73], [9.004, -0.465, 16.988], [5.451, 7.129, 17.088], [0.156, 7.082, 18.883], [5.375, 0.078, 20.544], [8.873, 4.07, 22.124], [0.12, 0.11, 22.496], [7.273, 4.448, 18.148], [-0.091, 4.728, 15.537], [5.837, 8.789, 14.705], [1.827, 2.247, 14.235], [6.776, -0.137, 15.341], [2.243, 9.159, 15.026], [9.722, 5.09, 12.221], [1.953, 2.139, 17.098], [1.608, 9.151, 11.441], [4.181, 9.111, 15.762], [0.232, 5.966, 17.103], [0.153, 1.469, 15.311]]}, "run_times": ["melt and quench of 2 cells with the learned potential PET-MAD, 64 runs (155 atoms): 1,879 to 5,284 s each on 4 vCPUs (AMD EPYC, Intel Xeon).", "r²SCAN relaxation, 128 runs (155 atoms): 81 to 1,087 s each on 16 vCPUs (AMD EPYC, Intel Xeon).", "HSE06 single point, 4 runs (155 atoms): 502 to 830 s each on 16 vCPUs (AMD EPYC, Intel Xeon)."]}